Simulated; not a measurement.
{"formula": "CuV2S4", "space_group": "Fd-3m", "property": "sound speeds, the Debye temperature, and rough estimates of the thermal conductivity", "method": {"name": "Christoffel's equation for sound, starting from the crystal as relaxed in revTPSS", "program": "VASP 6.6.1", "run_in": "revTPSS", "by_quantity": ["Debye temperature, longitudinal speed of sound, transverse speed of sound: revTPSS, from the elastic constants"], "in_general": "The elastic constants, from strained cells in the ground state's own method, give the speeds and the Debye temperature. Cahill's model gives the conductivity of a glass, and Slack's formula a rough one for the crystal, with no scattering calculated and the anharmonicity guessed from Poisson's ratio. In our test on 51 measured crystals, with r²SCAN's elastic constants, Slack's was typically off by a factor of 2.6, either way. The ground state's own program gives the stresses. Our own scripts fit the elastic constants to them, and apply the published formulas.", "caveats": ["The ground state's runs didn't search the filling of the open d or f shell, so a state of lower energy, perhaps with a gap, may have been missed."]}, "values": {"longitudinal_sound_speed_of_a_polycrystal_in_km/s": 5.82, "shear_sound_speed_of_a_polycrystal_in_km/s": 2.78, "Debye_mean_of_the_sound_speeds_in_km/s": 3.13, "highest_sound_speed_in_any_direction_in_km/s": 5.84, "lowest_sound_speed_in_any_direction_in_km/s": 2.74, "acoustic_impedance_of_a_polycrystal_in_MRayl": 24.1, "Debye_temperature_from_the_elastic_constants_in_K": 364, "least_lattice_thermal_conductivity_at_300_K_by_Cahill's_model_in_W/(m_K)": 0.86, "lattice_thermal_conductivity_at_300_K_by_Slack's_formula_in_W/(m_K)": null}, "structure": {"origin_choice": 2, "cell": {"a": 9.796}, "sites": [["Cu", "8a", 0.125, 0.125, 0.125], ["V", "16d", 0.5, 0.5, 0.5], ["S", "32e", 0.2554, 0.2554, 0.2554]], "relaxed_in": "revTPSS", "starting_structure": "a calculated one from the Materials Project"}, "notes_on_the_results": {"notes": ["Sound, from the elastic constants by VASP's revTPSS: in a polycrystal 5.82 km/s lengthwise and 2.78 in shear, from a bulk modulus of 97.5 GPa, a shear modulus of 32.2 GPa and a density of 4.15 g/cm³. Its acoustic impedance is 24.1 MRayl.", "The three waves' speeds in km/s are 5.79, 2.82 and 2.82 along a. Over all directions they range from 2.74 to 5.84.", "Debye temperature: 364 K, from a mean speed of 3.13 km/s, which is over the single crystal's directions and weights the slowest waves most.", "Cahill's model gives 0.86 W/(m K) at 300 K for the conductivity that its lattice would have as a glass, which is roughly the least that it could have.", "In revTPSS it is a metal, whose electrons carry and scatter heat, so Slack's estimate is left out."]}, "run_times": {"this_calculation": ["The learned potential PET-OMat, finite-difference Hessian to precondition DFT's relaxation, 5 runs (14 atoms): 10 to 11 s each on 4 vCPUs (AMD EPYC), summing to 54 s.", "VASP, revTPSS relaxation in a fixed cell for the elastic constants, 5 runs (14 atoms, 9×9×9 k-mesh, spin-polarised): from 14 min (2 steps) to 2.4 h (3 steps) on 32 vCPUs (AMD EPYC), summing to 7.1 h.", "Together these used 227 vCPU-hours."]}}